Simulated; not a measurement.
{"material": "P-3m1 Zr₅Te₆(10-11) on R-3m Ti₈C₅(01-12)", "family": "joints between two conductors", "design": {"substrate": "Ti8C5", "film": "Zr5Te6", "fit": 1}, "method": "One abrupt interface between two stoichiometric slabs in vacuum, at 0 K, with the film strained to the substrate. Indices are on the axes of each space group's standard setting. Each crystal was relaxed beforehand in r²SCAN+rVV10 in VASP. The learned potential PET-MAD ranked its faces and endings, and with D3 chose the arrangement, and but for magnetic metals and some other magnets set the film's thinning and inner displacements and each slab's far face, which DFT holds as they are. r²SCAN+rVV10 in our DFT code (PAW, 480 eV, dipole correction) relaxed up to 6 Å on each side of the interface, and the same atoms of each slab alone, for up to three pairs of endings. The values are those of the pair with the highest work of separation less the cost of its two cuts, which is the potential's less what the bare slabs gain in DFT.", "check_against_measurements": {"summary": "The works were compared with published values for 30 pairs. The 6 pairs of solid elements, whose values rest on estimated surface energies, were 0.27 J/m² off (root mean square), but the 24 of a metal on a carbide, nitride or boride, mostly measured as liquid drops and then raised by 28% (the median by which the solid metals' calculated surface energies exceed their liquids' measured surface tensions), were 1.3 J/m² too high on average, and their differences hardly beat predicting none (1.15 against 1.26 J/m²). The work functions of 41 faces, nearly all of elements, were 0.31 eV off, and 0.11 eV too low on average. Works between other compounds, and the distance, are unchecked. About a fifth of the library was added after this comparison: most of its magnets, ordered alloys and semimetals, every crystal of over 24 atoms, and those with Pr, Nd or a noble gas.", "properties": {"work of separation": {"bar": "missed, with an error in a change of 1.18 J/m², against a bar of 0.45 and 1.44 for predicting no change", "least_change_taken_as_resolved": "1.45 J/m²"}, "contact potential": {"bar": "missed, with an error in a change of 0.41 eV, against a bar of 0.30 and 0.82 for predicting no change", "least_change_taken_as_resolved": "0.45 eV"}}}, "warnings": ["Only those faces of Zr₅Te₆ that have small cells were tried, so it may have one of lower energy.", "Nothing tests how far the two crystals would react in time, or whether this interface could be grown. Other faces, endings or oxygen contents can give very different values."], "caution": "Some of these results are doubtful; see the notes after them.", "substrate": {"formula": "Ti8C5", "space_group": "R-3m", "lattice_lengths_A": [6.117, 6.117, 14.826], "face": "(01-12)", "cells_in_the_ending": 1, "outer_planes_before_relaxing": "Ti₄C₂, Ti₄C₃ at 2.2 Å", "on_the_relaxed_bare_face": "each element's outermost atom lies at a depth of 0.0 Å for C and 0.1 Å for Ti", "bare_work_function_eV": 3.7}, "film": {"formula": "Zr5Te6", "space_group": "P-3m1", "lattice_lengths_A": [11.77, 11.77, 7.124], "face": "(10-11)", "cells_in_the_ending": 1, "outer_planes_before_relaxing": "ZrTe₂, Te at 0.4 Å, Zr₂ at 1.4 Å, Te₅ at 1.9 Å (the cut goes through a plane of Zr₂Te₄, and leaves it partly filled, with ZrTe₂)", "on_the_relaxed_bare_face": "each element's outermost atom lies at a depth of 0.0 Å for Te and 0.8 Å for Zr", "note": "The lattice lengths are the unstrained crystal's, and the bare levels the strained film's.", "bare_work_function_eV": 4.1}, "fit": "1 cell of Zr₅Te₆(10-11) on 4 of Ti₈C₅(01-12), with [1-210] along [01-1-1], in 148.6 Å² and 222 atoms; the film is strained by +3.2% and −1.6% in the plane and −0.9% along its normal", "values": {"work_of_separation_J_per_m2": 1.63, "shortest_distance_across_A": 2.31, "contact_potential_eV": 0.4}, "standard_errors": {}, "definitions": {"work_of_separation_J_per_m2": "The energy to part the interface into two relaxed slabs, with the film still strained.", "shortest_distance_across_A": "The shortest distance between an atom of the substrate and one of the film.", "contact_potential_eV": "The film's work function less the substrate's, on the bare faces that join."}, "search": ["the learned potential PET-MAD, with D3's dispersion, relaxed 32 placings of 2 pairs of endings, and has a work of separation of 1.99 J/m² for this one", "Ti₈C₅ ends, before relaxing and in one cell of its face, in Ti₄C₂, Ti₄C₃ at 2.2 Å", "Zr₅Te₆ ends, before relaxing and in one cell of its face, in ZrTe₂, Te at 0.4 Å, Zr₂ at 1.4 Å, Te₅ at 1.9 Å (the cut goes through a plane of Zr₂Te₄, and leaves it partly filled, with ZrTe₂)"], "other_endings": ["in the same DFT with Ti₈C₅ ending in Ti₄C₃, Ti₄C₂ at 2.2 Å, which ranks 0.13 J/m² behind: contact potential +0.05 eV and work of separation 1.51 J/m², with a bare work function of 4.05 eV for Ti₈C₅ and Zr–C nearest across (its joined cell's furthest atom, of Te, moved 1.79 Å; less sure, for a rearranged joined cell)"], "bonding": "shortest distance across 2.31 Å (Zr–C, the film's atom first); contacts within 1.17 times their covalent radii and 0.7 Å of both atoms' shortest: Zr–C 2.7 per nm² at 2.31–2.84 Å, Te–Ti 14.1 per nm² at 2.71–3.34 Å, Zr–Ti 6.1 per nm² at 2.75–3.43 Å", "structure": {"cell_A": [[-12.148, 0.0, 0.0], [-6.074, -12.234, 0.0], [0.0, 0.0, 38.4]], "symbols": "Ti Ti C C C Ti Ti Ti Ti C C Ti Ti Ti Ti C C C Ti Ti Ti Ti C C Ti Ti Ti Ti C C C Ti Ti Ti Ti C C Ti Ti Ti Ti C C C Ti Ti Ti Ti C C Ti Ti Ti Ti C C C Ti Ti Ti Ti C C Ti Ti Ti Ti C C C Ti Ti Ti Ti C C Ti Ti Ti Ti C C C Ti Ti Ti Ti C C Ti Ti Ti Ti C C C Ti Ti Ti Ti C C Ti Ti Ti Ti C C C Ti Ti Ti Ti C C Ti Ti Ti Ti C C C Ti Ti Ti Ti C C Ti Ti Ti Ti C C C Ti Ti Ti Ti C C Ti Ti Ti Ti C C C Ti Ti Ti Ti C C Ti Ti Te Te Zr Te Zr Zr Te Te Te Te Te Zr Zr Zr Te Zr Zr Zr Te Zr Zr Zr Te Te Te Te Te Zr Zr Te Te Te Zr Zr Te Te Te Zr Zr Te Te Te Te Te Zr Zr Zr Te Zr Zr Zr Te Zr Zr Zr Te Te Te Te Te Zr Zr Te Zr Te Te", "substrate_atoms": 156, "positions_from_the_learned_potential_A": [[-7.64, -1.59, 7.44], [-7.64, -4.53, 7.43], [-9.19, -3.06, 7.29], [-6.2, -6.12, 7.29], [-6.19, -3.06, 7.35], [-10.79, -4.53, 7.44], [-10.79, -1.59, 7.44], [-6.11, -3.06, 9.5], [-9.28, -3.06, 9.51], [-10.73, -4.59, 9.5], [-10.73, -1.53, 9.5], [-6.1, -6.12, 9.52], [-9.28, -6.12, 9.53], [-10.67, -4.63, 11.59], [-10.67, -1.48, 11.59], [-6.16, -6.12, 11.64], [-9.19, -3.06, 11.64], [-9.19, -6.12, 11.65], [-7.71, -1.49, 11.7], [-7.71, -4.63, 11.7], [-9.11, -6.11, 13.76], [-6.22, -6.1, 13.79], [-7.66, -1.54, 13.81], [-7.66, -4.58, 13.81], [-9.1, -3.06, 13.83], [-6.21, -3.06, 13.88], [-7.59, -1.59, 15.92], [-7.61, -4.55, 15.93], [-9.17, -3.06, 16.03], [-6.11, -6.12, 15.96], [-6.12, -3.07, 16.02], [-10.76, -4.51, 16.02], [-10.75, -1.59, 16.04], [-12.17, -3.02, 18.14], [-9.38, -3.12, 18.13], [-10.81, -4.64, 18.15], [-10.74, -1.48, 18.21], [-12.17, -6.2, 17.84], [-9.31, -6.12, 18.0], [-1.57, -1.59, 7.44], [-13.72, -4.53, 7.43], [-3.11, -3.06, 7.29], [-12.27, -6.12, 7.29], [-12.26, -3.06, 7.35], [-4.72, -4.53, 7.44], [-4.72, -1.59, 7.44], [-12.18, -3.06, 9.5], [-3.2, -3.06, 9.51], [-4.65, -4.59, 9.5], [-4.65, -1.53, 9.5], [-12.18, -6.12, 9.52], [-3.21, -6.12, 9.53], [-4.6, -4.63, 11.59], [-4.6, -1.48, 11.59], [-12.23, -6.12, 11.64], [-3.11, -3.06, 11.64], [-3.12, -6.12, 11.65], [-1.64, -1.49, 11.7], [-13.79, -4.63, 11.7], [-3.04, -6.11, 13.74], [-12.31, -6.11, 13.76], [-1.59, -1.53, 13.8], [-13.74, -4.58, 13.79], [-3.03, -3.05, 13.81], [-12.29, -3.06, 13.87], [-1.56, -1.56, 15.9], [-13.7, -4.54, 15.88], [-3.09, -3.05, 15.97], [-12.2, -6.13, 15.86], [-12.24, -3.05, 16.0], [-4.63, -4.54, 15.98], [-4.63, -1.59, 16.06], [-5.92, -3.12, 18.15], [-3.13, -3.04, 18.06], [-4.51, -4.64, 18.09], [-4.54, -1.5, 18.27], [-5.97, -6.13, 18.01], [-3.17, -6.15, 18.15], [-7.64, -7.71, 7.44], [-7.64, -10.65, 7.43], [-9.19, -9.18, 7.29], [-0.13, -0.0, 7.29], [-6.19, -9.18, 7.35], [-10.79, -10.65, 7.44], [-10.79, -7.71, 7.44], [-6.11, -9.18, 9.5], [-9.28, -9.18, 9.51], [-10.73, -10.71, 9.5], [-10.73, -7.65, 9.5], [-0.03, -0.0, 9.52], [-3.21, -0.0, 9.53], [-10.67, -10.75, 11.59], [-10.67, -7.6, 11.59], [-0.08, -0.0, 11.64], [-9.19, -9.18, 11.64], [-3.12, -0.0, 11.65], [-7.71, -7.61, 11.7], [-7.71, -10.75, 11.7], [-3.03, -0.0, 13.74], [-0.16, -0.01, 13.78], [-7.65, -7.64, 13.78], [-7.65, -10.71, 13.78], [-9.08, -9.17, 13.77], [-6.2, -9.18, 13.83], [-7.59, -7.68, 15.84], [-7.6, -10.65, 15.86], [-9.15, -9.16, 15.89], [-0.06, -0.0, 15.91], [-6.14, -9.17, 15.96], [-10.67, -10.66, 15.87], [-10.72, -7.7, 15.89], [-12.0, -9.24, 17.97], [-9.23, -9.18, 17.91], [-10.53, -10.73, 17.97], [-10.67, -7.66, 18.05], [-11.99, -12.16, 17.9], [-3.11, -0.01, 18.36], [-13.72, -7.71, 7.44], [-13.72, -10.65, 7.43], [-15.26, -9.18, 7.29], [-6.2, -0.0, 7.29], [-12.26, -9.18, 7.35], [-16.86, -10.65, 7.44], [-4.72, -7.71, 7.44], [-12.18, -9.18, 9.5], [-15.35, -9.18, 9.51], [-16.8, -10.71, 9.5], [-4.65, -7.65, 9.5], [-6.1, -0.0, 9.52], [-9.28, -0.0, 9.53], [-16.74, -10.75, 11.59], [-4.6, -7.6, 11.59], [-6.16, -0.0, 11.64], [-15.26, -9.18, 11.64], [-9.19, -0.0, 11.65], [-13.79, -7.61, 11.7], [-13.79, -10.75, 11.7], [-9.11, -0.01, 13.77], [-6.22, -0.02, 13.78], [-13.74, -7.65, 13.76], [-13.73, -10.72, 13.78], [-15.17, -9.18, 13.78], [-12.28, -9.18, 13.8], [-13.69, -7.71, 15.82], [-13.66, -10.66, 15.85], [-15.24, -9.19, 15.92], [-6.08, -0.01, 15.9], [-12.18, -9.19, 15.89], [-16.82, -10.65, 15.91], [-4.64, -7.7, 15.96], [-5.99, -9.22, 18.08], [-15.35, -9.22, 17.97], [-16.75, -10.73, 18.09], [-4.58, -7.67, 18.12], [-6.09, -12.2, 17.94], [-15.35, -12.18, 17.83], [-11.26, -11.92, 31.11], [-9.64, -5.25, 30.76], [-5.26, -2.4, 30.31], [-5.53, -5.17, 30.73], [-7.56, -6.76, 29.5], [-11.44, -6.89, 29.35], [-5.43, -8.92, 29.25], [-13.53, -8.98, 29.17], [-9.43, -9.03, 29.28], [-7.73, -2.33, 29.02], [-11.54, -2.25, 29.04], [-9.68, -11.84, 28.61], [-17.75, -11.62, 28.39], [-12.92, -11.78, 28.72], [-3.24, -2.56, 28.48], [-9.56, -4.33, 27.82], [-5.82, -4.27, 27.89], [-13.04, -4.33, 27.79], [-3.36, -6.06, 27.4], [-7.41, -9.3, 27.12], [-11.45, -9.37, 27.1], [-15.62, -8.91, 26.93], [-11.37, -6.37, 26.66], [-7.52, -6.31, 26.77], [-15.41, -11.85, 26.89], [-7.6, -12.13, 26.49], [-11.37, -12.2, 26.39], [-11.31, -1.81, 26.17], [-7.6, -1.86, 26.16], [-5.4, -3.42, 25.09], [-13.54, -3.42, 25.1], [-9.47, -9.0, 24.97], [-5.05, -6.31, 24.96], [-13.89, -6.3, 24.96], [-9.47, -3.62, 24.96], [-13.53, -9.24, 25.0], [-5.48, -9.21, 24.82], [-7.63, -10.75, 23.51], [-11.37, -10.78, 23.71], [-11.7, -0.68, 23.17], [-7.29, -0.48, 22.9], [-3.41, -0.72, 23.08], [-7.45, -6.22, 23.15], [-11.49, -6.27, 23.06], [-3.37, -3.66, 22.95], [-12.26, -3.49, 22.62], [-7.24, -3.29, 23.02], [-3.44, -6.62, 22.59], [-9.43, -8.09, 22.23], [-6.01, -8.43, 21.96], [-13.11, -8.5, 22.32], [-15.8, -10.04, 21.69], [-1.65, -1.41, 20.9], [-5.02, -1.07, 20.64], [-10.58, -0.49, 20.36], [-10.93, -10.12, 20.94], [-7.1, -10.95, 20.37], [-9.71, -3.11, 21.37], [-13.8, -4.24, 20.23], [-5.36, -3.91, 20.92], [-10.97, -5.44, 20.28], [-7.89, -5.08, 20.47], [-13.63, -7.79, 19.65], [-13.6, -10.88, 20.25], [-7.72, -7.74, 19.7], [-7.64, -1.38, 19.42]], "relaxed_positions_A": [[-7.64, -1.59, 7.44], [-7.64, -4.53, 7.43], [-9.19, -3.06, 7.29], [-6.2, -6.12, 7.29], [-6.19, -3.06, 7.35], [-10.79, -4.53, 7.44], [-10.79, -1.59, 7.44], [-6.11, -3.06, 9.5], [-9.28, -3.06, 9.51], [-10.73, -4.59, 9.5], [-10.73, -1.53, 9.5], [-6.1, -6.12, 9.52], [-9.28, -6.12, 9.53], [-10.67, -4.63, 11.59], [-10.67, -1.48, 11.59], [-6.16, -6.12, 11.64], [-9.19, -3.06, 11.64], [-9.19, -6.12, 11.65], [-7.71, -1.49, 11.7], [-7.71, -4.63, 11.7], [-9.1, -6.11, 13.76], [-6.21, -6.1, 13.8], [-7.65, -1.54, 13.81], [-7.65, -4.58, 13.81], [-9.09, -3.06, 13.83], [-6.2, -3.06, 13.88], [-7.58, -1.58, 15.92], [-7.59, -4.55, 15.92], [-9.15, -3.07, 16.03], [-6.09, -6.12, 15.96], [-6.11, -3.06, 16.01], [-10.73, -4.51, 16.0], [-10.72, -1.57, 16.07], [-12.13, -3.03, 18.15], [-9.33, -3.13, 18.13], [-10.76, -4.65, 18.16], [-10.7, -1.47, 18.26], [-12.17, -6.13, 17.84], [-9.24, -6.13, 18.05], [-1.57, -1.59, 7.44], [-13.72, -4.53, 7.43], [-3.11, -3.06, 7.29], [-12.27, -6.12, 7.29], [-12.26, -3.06, 7.35], [-4.72, -4.53, 7.44], [-4.72, -1.59, 7.44], [-12.18, -3.06, 9.5], [-3.2, -3.06, 9.51], [-4.65, -4.59, 9.5], [-4.65, -1.53, 9.5], [-12.18, -6.12, 9.52], [-3.21, -6.12, 9.53], [-4.6, -4.63, 11.59], [-4.6, -1.48, 11.59], [-12.23, -6.12, 11.64], [-3.11, -3.06, 11.64], [-3.12, -6.12, 11.65], [-1.64, -1.49, 11.7], [-13.79, -4.63, 11.7], [-3.03, -6.11, 13.74], [-12.29, -6.1, 13.76], [-1.58, -1.53, 13.81], [-13.73, -4.57, 13.79], [-3.02, -3.05, 13.82], [-12.28, -3.05, 13.87], [-1.53, -1.55, 15.91], [-13.68, -4.54, 15.88], [-3.07, -3.05, 16.0], [-12.16, -6.11, 15.85], [-12.21, -3.04, 16.0], [-4.62, -4.54, 15.99], [-4.62, -1.58, 16.07], [-5.92, -3.14, 18.15], [-3.11, -3.06, 18.1], [-4.51, -4.64, 18.1], [-4.54, -1.5, 18.26], [-5.98, -6.14, 18.03], [-3.17, -6.14, 18.16], [-7.64, -7.71, 7.44], [-7.64, -10.65, 7.43], [-9.19, -9.18, 7.29], [-0.13, -0.0, 7.29], [-6.19, -9.18, 7.35], [-10.79, -10.65, 7.44], [-10.79, -7.71, 7.44], [-6.11, -9.18, 9.5], [-9.28, -9.18, 9.51], [-10.73, -10.71, 9.5], [-10.73, -7.65, 9.5], [-0.03, -0.0, 9.52], [-3.21, -0.0, 9.53], [-10.67, -10.75, 11.59], [-10.67, -7.6, 11.59], [-0.08, -0.0, 11.64], [-9.19, -9.18, 11.64], [-3.12, -0.0, 11.65], [-7.71, -7.61, 11.7], [-7.71, -10.75, 11.7], [-3.03, -0.0, 13.75], [-0.14, -0.0, 13.79], [-7.64, -7.64, 13.78], [-7.65, -10.71, 13.79], [-9.08, -9.17, 13.78], [-6.19, -9.18, 13.83], [-7.58, -7.69, 15.86], [-7.59, -10.66, 15.88], [-9.15, -9.16, 15.91], [-0.02, 0.0, 15.93], [-6.11, -9.17, 15.94], [-10.69, -10.65, 15.91], [-10.71, -7.69, 15.93], [-12.02, -9.22, 18.05], [-9.23, -9.17, 17.96], [-10.54, -10.73, 18.01], [-10.65, -7.61, 18.11], [-12.02, -12.14, 17.99], [-3.1, 0.0, 18.36], [-13.72, -7.71, 7.44], [-13.72, -10.65, 7.43], [-15.26, -9.18, 7.29], [-6.2, -0.0, 7.29], [-12.26, -9.18, 7.35], [-16.86, -10.65, 7.44], [-4.72, -7.71, 7.44], [-12.18, -9.18, 9.5], [-15.35, -9.18, 9.51], [-16.8, -10.71, 9.5], [-4.65, -7.65, 9.5], [-6.1, -0.0, 9.52], [-9.28, -0.0, 9.53], [-16.74, -10.75, 11.59], [-4.6, -7.6, 11.59], [-6.16, -0.0, 11.64], [-15.26, -9.18, 11.64], [-9.19, -0.0, 11.65], [-13.79, -7.61, 11.7], [-13.79, -10.75, 11.7], [-9.1, -0.01, 13.76], [-6.21, -0.02, 13.79], [-13.73, -7.65, 13.77], [-13.73, -10.71, 13.78], [-15.16, -9.18, 13.79], [-12.27, -9.18, 13.82], [-13.67, -7.69, 15.84], [-13.65, -10.66, 15.87], [-15.22, -9.17, 15.94], [-6.08, -0.01, 15.94], [-12.18, -9.18, 15.92], [-16.78, -10.66, 15.95], [-4.62, -7.7, 15.97], [-5.97, -9.21, 18.07], [-15.29, -9.19, 18.03], [-16.69, -10.7, 18.1], [-4.56, -7.66, 18.11], [-6.04, -12.18, 18.0], [-15.29, -12.13, 17.99], [-11.35, -12.01, 31.21], [-9.73, -5.34, 30.86], [-5.34, -2.5, 30.41], [-5.62, -5.27, 30.82], [-7.64, -6.86, 29.6], [-11.52, -6.99, 29.45], [-5.51, -9.02, 29.34], [-13.61, -9.08, 29.27], [-9.51, -9.12, 29.37], [-7.81, -2.42, 29.11], [-11.63, -2.34, 29.13], [-9.76, -11.93, 28.7], [-17.84, -11.71, 28.49], [-13.0, -11.87, 28.81], [-3.32, -2.66, 28.58], [-9.64, -4.43, 27.91], [-5.9, -4.37, 27.98], [-13.12, -4.43, 27.88], [-3.45, -6.16, 27.49], [-7.5, -9.4, 27.21], [-11.53, -9.46, 27.19], [-15.7, -9.01, 27.02], [-11.46, -6.46, 26.75], [-7.61, -6.4, 26.86], [-15.49, -11.95, 26.98], [-7.69, -12.23, 26.58], [-11.45, -12.29, 26.48], [-11.39, -1.9, 26.27], [-7.68, -1.95, 26.26], [-5.48, -3.52, 25.19], [-13.62, -3.51, 25.19], [-9.55, -9.09, 25.06], [-5.13, -6.41, 25.06], [-13.97, -6.4, 25.06], [-9.56, -3.72, 25.05], [-13.61, -9.31, 25.06], [-5.54, -9.31, 24.93], [-7.67, -10.77, 23.58], [-11.49, -10.84, 23.75], [-11.67, -0.7, 23.38], [-7.57, -0.58, 23.37], [-3.49, -0.75, 23.17], [-7.54, -6.31, 23.29], [-11.54, -6.32, 23.19], [-3.39, -3.67, 22.98], [-12.25, -3.51, 22.77], [-7.34, -3.4, 23.14], [-3.52, -6.65, 22.71], [-9.5, -8.18, 22.35], [-6.05, -8.47, 22.1], [-13.14, -8.54, 22.37], [-15.81, -10.03, 21.58], [-1.66, -1.42, 21.03], [-4.83, -1.22, 20.59], [-10.56, -0.72, 20.44], [-10.97, -10.18, 20.96], [-6.92, -11.02, 20.51], [-9.79, -3.35, 21.37], [-13.73, -4.19, 20.32], [-5.43, -3.99, 20.98], [-10.99, -5.84, 20.31], [-7.91, -5.25, 20.63], [-13.59, -7.63, 19.7], [-13.52, -11.31, 20.81], [-7.7, -7.86, 19.77], [-7.61, -1.51, 19.53]], "largest_force_eV_per_A": 0.069}, "notes_on_the_results": {"warnings": ["The joined cell has rearranged, moving an atom of Te in Zr₅Te₆ by 1.9 Å, and another search could end elsewhere."]}, "run_times": ["structure search with the learned potential PET-MAD and D3 (222 atoms): 733 s on 16 vCPUs (AMD EPYC).", "r²SCAN+rVV10 relaxation of a slab in our DFT code, 6 runs (66 to 222 atoms): 168 to 3,873 s each on 16 vCPUs (Intel Xeon).", "r²SCAN+rVV10 single point of a slab in our DFT code, 2 runs (222 atoms): 817 to 849 s each on 60 vCPUs (Intel Xeon).", "r²SCAN+rVV10 single point of a slab in our DFT code, 3 runs (66 to 156 atoms): 149 to 677 s each on 16 vCPUs (Intel Xeon)."]}